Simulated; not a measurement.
{"formula": "TiSn6F16", "space_group": "C2/c", "property": "lattice thermal conductivity", "of": {"temperature_K": 600}, "method": {"name": "the phonons' Boltzmann equation with three-phonon, four-phonon and isotope scattering, and wave-like tunnelling between branches, on forces from r²SCAN+rVV10", "program": "The DFT code, phono3py 4.13 and FourPhonon 1.3, with our own scripts for the force constants", "known_error": "In our tests near 300 K, some in PBEsol, crystals that were too anharmonic for this method or had imaginary modes came out at 0.3 to 4 times the measured value."}, "notes": ["The crystal is taken as perfectly ordered, and any mixing of its elements on one kind of site, as in a solid solution, would usually lower the conductivity, and greatly if their masses differ widely.", "An element's sites are numbered in the order in which the structure lists them.", "Wavevectors q are in the reciprocal axes of the conventional cell.", "The values leave out spin–orbit coupling.", "The remaining notes are on the crystal's structure and ground state.", "The gap of a halide in r²SCAN+rVV10 is typically 25 to 35% too narrow, by our tests."], "caution": "Some of these results are doubtful; see the notes after them.", "values": {"conductivity_W_per_m_K": null}, "structure": {"cell": {"a": 17.811, "b": 7.586, "c": 10.885, "beta": 90.97}, "sites": [["Ti", "4e", 0, 0.1709, 0.25], ["Sn", "8f", 0.0702, 0.331, 0.8929], ["Sn", "8f", 0.1437, 0.1048, 0.5295], ["Sn", "8f", 0.2073, 0.4103, 0.179], ["F", "8f", 0.0419, 0.1671, 0.093], ["F", "8f", 0.068, 0.346, 0.3008], ["F", "8f", 0.069, 0.0023, 0.797], ["F", "8f", 0.1307, 0.4947, 0.0116], ["F", "8f", 0.1504, 0.3594, 0.7504], ["F", "8f", 0.1607, 0.1593, 0.9541], ["F", "8f", 0.2202, 0.0068, 0.6575], ["F", "8f", 0.235, 0.1319, 0.4053]], "relaxed_in": "r²SCAN+rVV10", "starting_structure": "a calculated one from the Materials Project"}, "ground_state": {"method": "r²SCAN+rVV10", "program": "dft", "energy_above_hull_meV_per_atom": 0, "magnetic_order": "none"}, "notes_on_the_results": {"notes": ["The conductivity isn't settled, since at 600 K the calculated widths of its phonons are on average 53.5% of their frequencies, counting none as over 100%, and we trust this perturbation theory only up to 8%. Without four-phonon scattering, whose calculated rates are unsure once they are so high, the mean width would be 24.6%. The fitted force constants give no imaginary phonon.", "Much of the heat would pass by tunnelling between modes, which this method overestimates in a crystal of weakly bound layers, chains or molecules. The solution itself came to 0.73 W/(m K), as a mean over directions. That and the figures below may be far off, and count as no values. In our tests, crystals that were too anharmonic mostly came out at 0.4 to 0.9 times their measured conductivities, but CuI at 4 times. The force constants were fitted to the forces in 70 randomly displaced supercells, with Born charges found by perturbation theory with r²SCAN.", "By direction, the solution came to 0.70 W/(m K) along a, 0.70 along b and 0.78 along c. The lowest isn't settled, since much of it is tunnelling between modes, which this method overestimates across weakly bound layers or chains.", "The heat capacity is 2.51 MJ/(m³ K). In displacements as large as classical thermal motion's, the cubic forces are 29% of the harmonic ones. The strongest bonds set that figure, which says little of a loosely held atom. Over all the modes, most of which carry little heat, the phonons' widths are on average 53.5% of their frequencies, and would be 24.6% without four-phonon scattering. Four-phonon collisions make 47% of the scattering of those that carry the heat.", "Half of the heat is carried by phonons below 279 cm⁻¹, and nine tenths below 456, in a spectrum that reaches 612 and whose widest gap runs from 493 to 523. Half is carried by free paths of over 0.06 nm, in modes that hold 10% of the heat capacity. Half is carried by phonons that are faster than 0.82 km/s, and half by those that live longer than 0.07 ps. These medians follow whichever modes still carry the heat, so more scattering can raise them.", "By frequency, in steps of 100 cm⁻¹ from zero, the shares of the heat are 19, 19, 14, 24, 18 and 5%. By branch, counted from the lowest at each wavevector, the first 6 carry 2, 1, 1, 1, 1 and 0%, and the other 132 together 92%.", "These are the 8 modes with the largest shares of the heat on this mesh of 90 wavevectors, each with its number of equivalent wavevectors, its frequency, speed and lifetime, and their joint share: branch 111 at q = (1/3, 0, 0), ×2, 346 cm⁻¹, 5.0 km/s, 0.05 ps, 1.1%; branch 121 at q = (1/3, 1/5, 0), ×4, 424 cm⁻¹, 3.4 km/s, 0.05 ps, 0.9%; branch 122 at q = (2/3, 1/5, 0), ×4, 433 cm⁻¹, 2.7 km/s, 0.06 ps, 0.7%; branch 120 at q = (2/3, 0, −1/3), ×2, 422 cm⁻¹, 3.4 km/s, 0.07 ps, 0.6%; branch 75 at q = (1/3, 0, 0), ×2, 203 cm⁻¹, 3.1 km/s, 0.06 ps, 0.5%; branch 116 at q = (2/3, 1/5, −1/3), ×4, 376 cm⁻¹, 2.0 km/s, 0.07 ps, 0.5%; branch 116 at q = (1/3, 1/5, 1/3), ×4, 376 cm⁻¹, 2.0 km/s, 0.07 ps, 0.4%; branch 1 at q = (1/3, 1/5, −1/3), ×4, 20 cm⁻¹, 1.2 km/s, 0.13 ps, 0.4%. The modes nearest Γ also stand for the longer waves that the mesh misses, so their shares, and those of the lowest frequencies, depend on the mesh. The four-phonon rates are sampled at random, so the lifetime and share of a mode that is scattered mostly that way can be far off.", "It would be 6% higher without four-phonon scattering, the same with one isotope of each element, and the same by relaxation times. Tunnelling between modes gives 98% of it, or 0.71 W/(m K), which is left out of the shares of the heat above. In grains of 100 nm, whose walls scatter every phonon, it is 0.73 W/(m K), or 100% as much. That includes 0.71 W/(m K) of tunnelling, which was calculated again with the walls' scattering added to the modes' widths. Of the heat in those grains, tunnelling aside, half is carried below 279 cm⁻¹ and nine tenths below 456, and the lowest three branches carry 5%. Tunnelling isn't calculated again for the mean values without four-phonon scattering and with one isotope of each element, but is held at 0.71 W/(m K).", "By the fitted force constants, the lowest optical mode at Γ is 14 cm⁻¹, with 52% of its kinetic energy on Sn (27% on Sn1 and 23% on Sn2) and 47% on F (13% on F2 and 13% on F3); and the lowest mode of the waves that double the cell, at the zone-boundary point q = (1, 0, 0), is 12 cm⁻¹, with 67% of its kinetic energy on Sn (35% on Sn2 and 28% on Sn1) and 30% on F. Under 40 cm⁻¹ the fit can be off by tens of cm⁻¹, and can hide a weak instability. A mode can be low because its atoms are heavy, so these shares needn't show which atom is held most loosely.", "At 600 K its phonons are strongly damped. Heat then also shifts their frequencies, which is left out, and can change the value by a third or more.", "In its harmonic spectrum, by frozen waves, a mode at Γ or on the zone's boundary is too soft, beside the calculation's noise, to be sure of its frequency or that it's real."]}, "run_times": {"this_property": ["Drawing of randomly displaced supercells: 8 s on 4 vCPUs (AMD EPYC).", "r²SCAN+rVV10 single point, 74 runs: from 12 s (138 atoms, 2 k-points) to 99 s (230 atoms, 4 k-points) on 16 vCPUs, summing to 50 min.", "r²SCAN DFPT permittivity and Born charges with their ground state (46 atoms, 24 k-points, further k-points of its own for the field's response): 98 s on 16 vCPUs (AMD EPYC).", "phono3py and FourPhonon, phonon Boltzmann transport with three-phonon scattering and randomly sampled four-phonon processes, after a fit of force constants to given forces (46 atoms, 90 three-phonon q-points): 23 min on 16 vCPUs (AMD EPYC).", "Together these used 20 vCPU-hours."]}}